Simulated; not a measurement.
{"formula": "Cs2Hg2GeI4", "space_group": "I4/mmm", "property": "electric field gradients and quadrupole couplings", "method": {"name": "r²SCAN+rVV10", "program": "dft", "known_error": "These runs use's own PAW data, which differ from the ground state's."}, "notes": ["The gradients are for atoms at rest. Vzz is the tensor's principal value of largest size. A coupling is the size of eQVzz/h, for the isotope's tabulated quadrupole moment Q (Stone, IAEA, INDC(NDS)-0833, 2021).", "Spin–orbit coupling is left out, which can move the gradients at and beside Hg and I. In our tests it moved some heavy elements' by next to nothing, and Bi's in Bi₂Se₃ by over half.", "We haven't compared a gradient at Hg with measurement, so the known error doesn't cover it.", "The remaining notes are on the crystal's structure and ground state.", "With spin–orbit coupling a gap in r²SCAN+rVV10 is usually too narrow, so it needn't be nearer the real one than the gap without."], "caution": "The crystal's structure or ground state is in some doubt; see the notes after the results.", "values": {"sites": {"Cs": {"Vzz_1e21_V_per_m2": 2.94, "asymmetry": 0.0, "isotope": "133Cs", "quadrupole_coupling_size_MHz": 0.243, "highest_NQR_line_MHz": 0.052}, "Hg": {"Vzz_1e21_V_per_m2": -9.34, "asymmetry": 0.0, "Vzz_axis": "along c (along its bonds to Ge and Hg)", "isotope": "201Hg", "quadrupole_coupling_size_MHz": 87.4, "highest_NQR_line_MHz": 43.7}, "Ge": {"Vzz_1e21_V_per_m2": -4.47, "asymmetry": 0.0, "isotope": "73Ge", "quadrupole_coupling_size_MHz": 21.2, "highest_NQR_line_MHz": 3.53}, "I": {"Vzz_1e21_V_per_m2": 29.2, "asymmetry": 0.02, "isotope": "127I", "quadrupole_coupling_size_MHz": 486, "highest_NQR_line_MHz": 146}}}, "structure": {"cell": {"a": 8.874, "c": 8.796}, "sites": [["Cs", "4d", 0, 0.5, 0.25], ["Hg", "4e", 0, 0, 0.3221], ["Ge", "2a", 0, 0, 0], ["I", "8h", 0.2379, 0.2379, 0]], "relaxed_in": "r²SCAN+rVV10", "starting_structure": "a calculated one from the Alexandria database"}, "ground_state": {"method": "r²SCAN+rVV10", "program": "dft", "energy_above_hull_meV_per_atom": 43, "magnetic_order": "none"}, "notes_on_the_results": {"notes": ["The remaining notes are on the crystal's structure and ground state.", "In r²SCAN+rVV10, a gap as narrow as this crystal's is often half the real one, or less."]}, "run_times": {"this_property": ["r²SCAN+rVV10 single point with electric field gradients (9 atoms, 5×5×5 k-mesh): 27 s on 4 vCPUs (Intel Xeon)."]}}